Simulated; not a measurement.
{"formula": "AgTaP2O6(P2O7)", "space_group": "P2_12_12_1", "property": "piezoelectric response", "method": {"name": "r²SCAN, from the Berry phases and stresses of strained cells, the Born charges and the vibrations at Γ, at 0 K", "program": "dft", "known_error": "In our tests of r²SCAN on three crystals like wurtzite, d₃₃ was 2 to 20% from the measured one, and a soft crystal's coefficients, or those whose electrons' and atoms' parts largely cancel, can be much further off."}, "notes": ["The coefficients are the independent ones of one domain, in Voigt's notation, with x along a and y in the plane of a and b. e is for a held strain, and d for a free crystal. Both change sign in the inverted crystal.", "The values leave out spin–orbit coupling.", "The remaining notes are on the crystal's structure and ground state.", "r²SCAN puts Cu's and Ag's filled d levels too high, so such a compound's gap is typically 0.8 to 1.5 eV too narrow, and can close.", "With spin–orbit coupling a gap in r²SCAN is usually too narrow, so it needn't be nearer the real one than the gap without."], "caution": "Some of these results are doubtful; see the notes after them.", "values": {"largest_longitudinal_e_C_per_m2": 0.11, "largest_longitudinal_d_pC_per_N": 2.3, "largest_shear_d_pC_per_N": 7.4, "size_of_hydrostatic_d_pC_per_N": 0.0, "largest_longitudinal_g_mV_m_per_N": 30.8, "largest_thickness_coupling_k2_percent": 0.2, "largest_shear_thickness_coupling_k2_percent": 0.8, "largest_clamped_film_e31f_C_per_m2": 0.15, "largest_harvesting_figure_GPa": 0.31, "e_C_per_m2": {"e14": -0.1, "e25": -0.04, "e36": -0.13}, "d_pC_per_N": {"d14": -7.4, "d25": -1.1, "d36": -3.4}, "elastic_constants_GPa": {"C11": 81.0, "C12": 17.9, "C13": 25.1, "C22": 130, "C23": 5.6, "C33": 42.5, "C44": 13.9, "C55": 37.6, "C66": 38.6}}, "structure": {"cell": {"a": 7.098, "b": 8.304, "c": 17.458}, "sites": [["Ag", "4a", 0.2084, 0.2131, 0.4794], ["Ta", "4a", 0.2293, 0.777, 0.7144], ["P", "4a", 0.0651, 0.808, 0.4249], ["P", "4a", 0.0866, 0.3975, 0.9246], ["P", "4a", 0.0993, 0.4002, 0.6611], ["P", "4a", 0.0995, 0.8465, 0.1711], ["O", "4a", 0.0066, 0.2805, 0.9893], ["O", "4a", 0.0147, 0.8413, 0.6476], ["O", "4a", 0.0733, 0.5694, 0.9426], ["O", "4a", 0.0766, 0.3008, 0.2818], ["O", "4a", 0.0708, 0.8527, 0.0878], ["O", "4a", 0.0825, 0.8274, 0.8043], ["O", "4a", 0.1063, 0.2673, 0.1239], ["O", "4a", 0.1073, 0.4109, 0.5775], ["O", "4a", 0.1301, 0.5595, 0.7053], ["O", "4a", 0.1593, 0.9622, 0.4118], ["O", "4a", 0.1749, 0.0024, 0.2085], ["O", "4a", 0.1995, 0.6556, 0.4149], ["O", "4a", 0.2426, 0.7118, 0.1989]], "relaxed_in": "r²SCAN", "starting_structure": "a measured one from the Crystallography Open Database"}, "ground_state": {"method": "r²SCAN", "program": "dft", "energy_above_hull_meV_per_atom": 0, "magnetic_order": "none"}, "notes_on_the_results": {"notes": ["The longitudinal e is largest in size along (x, y, z) = (0.58, 0.58, 0.58), at −0.11 C/m². Of that, 0.00 comes from the electrons with the atoms held, and −0.11 from the atoms' shifts, to which the vibration at 288 cm⁻¹ (81% O and 12% P, by kinetic energy) gives −0.06.", "A plate's most nearly longitudinal thickness vibration has a coupling k² of up to 0.2%, with the plate's normal along (x, y, z) = (0.46, 0.55, 0.70). Along it, the static permittivity with the cell held is 8.2, and the stiffness against stretching is 68 GPa. A shear thickness vibration's k² is up to 0.8%, with the normal along (x, y, z) = (0.59, 0.00, 0.81). Its motion is along (x, y, z) = (0.00, 1.00, 0.00), with an e of 0.11 C/m² in size and a stiffness at zero field of 22.5 GPa. The static permittivity along that normal is 8.2.", "In a film that its substrate holds in the plane, the transverse coefficient e₃₁,f, which is the charge on its faces for a stretch in the plane, is up to 0.15 C/m² in size, with the film's normal along (x, y, z) = (0.35, 0.35, 0.87). With that normal, e₃₁,f is +0.15 C/m² for a stretch along (x, y, z) = (−0.54, 0.84, −0.12), against −0.01 for one across that. Of the +0.15, +0.02 comes from the electrons with the atoms held, and +0.13 from the atoms' shifts, to which the vibration at 288 cm⁻¹ (81% O and 12% P, by kinetic energy) gives +0.14. The harvesting figure e₃₁,f²/ε is up to 0.31 GPa, with the normal along (x, y, z) = (0.33, 0.33, 0.88), where the film's relative permittivity is 7.9.", "In size, the largest longitudinal d is 2.3 pC/N, along (x, y, z) = (0.58, 0.58, 0.58). The largest voltage coefficient g of a plate with electrodes on its faces, which is d over the free crystal's permittivity, both along its normal, is 30.8 mV m/N, along (x, y, z) = (0.57, 0.57, 0.59). The largest shear coefficient of any cut is 7.4 pC/N in size, with the field along a, and the shear in the plane normal to the field. The crystal isn't polar, so an equal pressure on all sides gives no polarisation.", "The lowest vibration at Γ, at 22 cm⁻¹, is too near zero to tell whether the crystal would distort.", "The remaining notes are on the crystal's structure and ground state.", "The ground state's band edges weren't searched for again with spin–orbit coupling, so its gap with that may be too wide."]}, "run_times": {"this_property": ["r²SCAN DFPT Γ-point phonons, permittivity and Born charges with their ground state (76 atoms, 18 k-points, further k-points of its own for the field's response): 22 s on one H100 GPU.", "r²SCAN single point with Berry-phase polarisation, 7 runs (76 atoms, 24 k-points): 53 to 98 s each on 16 vCPUs (Intel Xeon), summing to 7.5 min.", "Together these used 2.0 vCPU-hours and 22 s of an H100."]}}